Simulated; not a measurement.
{"material": "amorphous ErLaO₃ on Si", "family": "amorphous insulators on silicon, germanium and other cubic channels", "design": {"channel": "Si", "host": "La", "guest": "Er", "share": 0.5, "nitrogen": 0}, "what": "band alignment of amorphous ErLaO₃ and Si(001), as the mean of 10 stacks", "method": "A stack is periodic, with two abrupt interfaces on Si(001), and has no native oxide, interlayer, hydrogen or fixed charge. The insulator has just enough extra anions to take the electrons of the faces' cut bonds. The insulator was melted and quenched between the faces by the learned potential PET-MAD, with every mass set to 25 u, under restraints that keep the channel whole, its back bonds free of anions, the anions apart and the film unpolarised. Then r²SCAN relaxed it for up to about eight steps at one k-point, with the channel's inner planes held, and lined up the two sides by the potentials at their atoms. The insulator's edges are medians over 6 cells of the glass alone, which PET-MAD quenched and r²SCAN relaxed. They are from PBE0 with 1/ε∞ of exact exchange, in one snapshot of PET-MAD's zero-point and 300 K vibrations. The channel's edges are HSE06's at r²SCAN's lattice, with the valence edge raised as spin–orbit coupling raises r²SCAN's. The code is our DFT code, but for the channel's lattice and spin–orbit shift and the glass's ε∞, which are VASP's. The optical permittivity is from r²SCAN in VASP.", "check_against_measurements": {"summary": "This method failed its check, against internal photoemission from one group on 12 channels and photoemission from seven groups on silicon. Between channels, a change in the insulator's conduction edge over the channel's valence edge was 0.68 eV off (root mean square), where 0.5 was allowed and predicting no change gives 0.70. A change of insulator was 0.69 eV off for electrons, against 0.64, and 0.87 for holes, against 0.92. Without silica, both were about twice as far off as predicting no change. Against internal photoemission, the conduction edges of insulators other than silica lay 0.5 eV too low on silicon, on average, and 0.5 eV too high on germanium. Barriers for holes were 0.7 eV too high on average, and Al₂O₃'s and HfO₂'s on silicon 0.9 to 2.3 eV too high. Nine of the alloy channels weren't compared, SiGe among them. The channel's gap, which the barrier for electrons subtracts, is unchecked, as are the density, the permittivity and the bonds.", "properties": {}}, "known_limit": "Where our DFT code holds a lanthanide's 4f shell in the core, it uses pslibrary's PAW files with an added f projector. That projector was set by agreement with VASP, so a repeat in VASP isn't wholly independent.", "caveats": ["The potential feels no long-range field, and it sets where the ions near the interface end up, and so the interface's dipole. Melting eight pairs again in r²SCAN moved their mean barriers by up to 0.7 eV, and the standard errors leave that out.", "A stack has a gap if r²SCAN gives it over 0.3 eV at its one k-point. The others are averaged in, and the mean is unsound if they are the majority.", "The learned potential treated Er as Y. DFT has Er with its 4f shell in the core, so the edges leave out any 4f levels.", "By our own rule, a cell is partly crystallised if its cations' strongest Bragg peak is over half a perfect crystal's. Glassy ones have 0.15 to 0.4 of it, and some lie between.", "The hybrid's gaps of these glasses can miss those of real films by about 2 eV either way. Silica's is 9.9 eV against a measured 8.9 (Afanas'ev and Stesmans, 2000)."], "against_photoemission": "This very pair wasn't compared. In the check's AlLaO₃ on Si, the insulator's conduction edge over the channel's valence edge is within 0.1 eV of one group's measured value, and the barrier for holes is 0.36 eV above what follows from that group's gap of the insulator. In the check's LaLuO₃ on Si, the insulator's conduction edge over the channel's valence edge is 0.12 eV below one group's measured value, and the barrier for holes is 0.21 eV above what follows from that group's gap of the insulator. In the check's LaScO₃ on Si, the insulator's conduction edge over the channel's valence edge is 0.18 eV below one group's measured value, and the barrier for holes is within 0.1 eV of what follows from that group's gap of the insulator. This design may miss by another amount.", "percent_of_stacks_with_a_gap": 100.0, "channel_gap_ev": 1.117, "values": {"electron_barrier_ev": 1.56, "hole_barrier_ev": 2.596, "insulator_gap_ev": 5.273, "density_g_cm3": 7.226, "optical_permittivity": 3.984}, "standard_errors_of_sampling": {"electron_barrier_ev": 0.11, "hole_barrier_ev": 0.094, "insulator_gap_ev": 0.04, "density_g_cm3": 0.057, "optical_permittivity": 0.027}, "standard_deviation_between_stacks_ev": 0.271, "with_the_glass_edges_from": {"r2scan": {"electron_barrier_ev": 0.98, "hole_barrier_ev": 1.663}, "hse06": {"electron_barrier_ev": 1.301, "hole_barrier_ev": 2.323}, "dielectric_dependent_pbe0_at_rest": {"electron_barrier_ev": 1.653, "hole_barrier_ev": 2.726}}, "partly_crystallised_but_counted_with_the_rest": {"stacks": "1 of 10", "cells_of_the_glass": "1 of 6"}, "definitions": "The barrier for holes is the channel's valence edge less the insulator's, and that for electrons is the insulator's conduction edge less the channel's. By our own rule, the glass's valence edge passes over one filled level for every 20 anions, which in oxides usually puts it 0.2 to 0.7 eV under the highest, and with nitrogen can put it further. Its conduction edge passes over up to as many empty levels that are spread over fewer than ten atoms.", "run_times": ["r²SCAN and HSE06 on the channel's crystal in our DFT code (8 atoms): 26 s on 16 vCPUs (Intel Xeon).", "melt, quench and vibrations of the glass with PET-MAD, 6 runs (95 atoms): 1,149 to 1,726 s each on 4 vCPUs (AMD EPYC).", "r²SCAN relaxation of the glass in our DFT code, 6 runs (95 atoms): 202 to 546 s each on 16 vCPUs (AMD EPYC, Intel Xeon).", "levels of the glass in our DFT code, once with HSE06 and twice with dielectric-dependent PBE0, 6 runs (95 atoms): 272 to 396 s each on 16 vCPUs (AMD EPYC).", "melt and quench of the insulator on the channel with PET-MAD, 10 runs (209 atoms): 539 to 1,199 s each on 16 vCPUs (AMD EPYC, Intel Xeon).", "r²SCAN relaxation of the stack in our DFT code, 10 runs (209 atoms): 156 to 407 s each on 16 vCPUs (AMD EPYC, Intel Xeon)."]}